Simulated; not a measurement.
{"formula": "Ni3RhIr2", "space_group": "Fddd", "property": "relaxed structure and formation energy", "method": {"name": "r²SCAN", "program": "our DFT code", "known_error": "On magnetic metals in our tests, it missed measured formation enthalpies by 0.08 eV per atom and volumes by 2% on average. Its competing phases and elements may have used any of our builds. Put on one zero, their energies agreed within 0.13 meV per atom in nine of ten, but about one magnetic run in fifty ended in another state."}, "notes": ["A learned potential took the relaxation's first steps, and DFT finished it. No distortion of lower symmetry was looked for, except any that an order of spins or orbitals brings, so the crystal may be unstable against one.", "The values with spin–orbit coupling rest on a further run, with no atom moved and the spins started along c. All the others leave it out. In our tests on six compounds, our DFT code and VASP differed by 0.01 eV per atom on average in the coupling's effect on the formation energy.", "The hull is built from a list of measured and predicted phases of these elements, in the same method. Most of those were relaxed by a learned potential and then loosely by DFT, which in a few left the potential's cell as it was.", "In our tests the cohesive energies of 22 transition metals missed by 0.4 eV per atom on average, and a compound carries its elements' errors in proportion.", "The states at the Fermi level are averaged over about 0.1 eV.", "A label such as Ni1 counts that element's sites, in the structure's order.", "The formation energy is relative to ferromagnetic fcc Ni, fcc Rh and fcc Ir.", "Our list of phases has no other structure of this formula, so none was compared."], "caution": "Some of these results are doubtful; see the notes after them.", "values": {"formation_energy_eV_per_atom": -0.006, "energy_above_hull_meV_per_atom": 11, "cohesive_energy_eV_per_atom": 5.61, "band_gap_eV": 0.0, "states_at_fermi_level_per_eV_per_atom": 1.13, "unenhanced_sommerfeld_coefficient_mJ_per_K2_per_mol_of_atoms": 2.66, "density_g_per_cm3": 14.92, "volume_Å3_per_atom": 12.3, "magnetic_order": "ferromagnetic", "kind_of_order_is_decided_in_this_method": false, "net_moment_μB_per_formula_unit": 0.58, "formation_energy_with_spin_orbit_eV_per_atom": -0.017, "band_gap_with_spin_orbit_eV": 0.0, "dimensions_of_bonding": 3, "is_polar": false, "nearest_neighbours_Å": {"Ni–Ir": 2.54, "Ni–Rh": 2.57}, "neighbours": {"Ni1": "6 Ir (2 at 2.54 and 4 at 2.62 Å), 2 Rh at 2.57 Å and 4 Ni at 2.60 Å [cuboctahedron]", "Ni2": "5 Ir (2 at 2.57, 1 at 2.58 and 2 at 2.60 Å), 3 Rh (1 at 2.58 and 2 at 2.60 Å) and 4 Ni (2 at 2.60 and 2 at 2.62 Å) [cuboctahedron]", "Rh": "8 Ni (2 at 2.57, 2 at 2.58 and 4 at 2.60 Å) and 4 Ir at 2.62 Å [cuboctahedron]", "Ir": "8 Ni at 2.54 to 2.62 Å, 2 Ir at 2.58 Å and 2 Rh at 2.62 Å [cuboctahedron]"}, "lowest_mixture_of_other_formulas": [{"formula": "NiIr", "space_group": "I4_1/amd", "share_of_atoms": 0.5, "formation_energy_eV_per_atom": -0.021, "structure_is_from": "Alexandria"}, {"formula": "Rh2Ir", "space_group": "Immm", "share_of_atoms": 0.25, "formation_energy_eV_per_atom": -0.025, "structure_is_from": "Alexandria"}, {"formula": "Ni", "share_of_atoms": 0.25}], "energy_above_that_mixture_meV_per_atom": 11}, "structure": {"origin_choice": 2, "cell": {"a": 5.131, "b": 7.477, "c": 15.393}, "sites": [["Ni", "8a", 0.125, 0.125, 0.125], ["Ni", "16g", 0.125, 0.125, 0.4576], ["Rh", "8b", 0.125, 0.125, 0.625], ["Ir", "16g", 0.125, 0.125, 0.2902]], "relaxed_in": "r²SCAN", "before_relaxation": {"source": "a calculated one from the Alexandria database", "space_group": "Fddd", "origin_choice": 2, "cell": {"a": 5.182, "b": 7.557, "c": 15.556}, "sites": [["Ni", "8a", 0.125, 0.125, 0.125], ["Ni", "16g", 0.125, 0.125, 0.4577], ["Rh", "8b", 0.125, 0.125, 0.625], ["Ir", "16g", 0.125, 0.125, 0.2902]]}}, "notes_on_the_results": {"notes": ["The relaxed crystal is itself among the listed phases, one from Alexandria.", "The magnetic order is undecided, since the lowest states are too close to rank with confidence. DFT often gives a metal weak moments that the real one lacks, so this one's may not be real.", "Its states at the Fermi level have no value with spin–orbit coupling, since the ground state and the further runs with it and without it don't all have the same net moment, which may or may not be the coupling's doing."]}, "run_times": {"relaxation_and_ground_state": ["The learned potential PET-OMat, first guess at the structure, which DFT may not use (12 atoms): 14 s on 4 vCPUs (AMD EPYC).", "Our DFT code, r²SCAN single point, 5 runs (12 atoms): from 15 s (240 k-points, light settings) to 50 s (240 k-points, spin-polarised, light settings) on 4 vCPUs (AMD EPYC), summing to 2.7 min.", "Our DFT code, r²SCAN single point, 10 runs: from 12 s (12 atoms, 360 k-points, spin-polarised, light settings) to 1.9 min (24 atoms, 120 k-points, spin-polarised, light settings) on 16 vCPUs (AMD EPYC), summing to 6.5 min.", "Our DFT code, r²SCAN relaxation, 2 runs (12 atoms): 18 s (720 k-points, 4 steps) and 24 s (256 k-points, spin-polarised, 5 steps) on 16 vCPUs (AMD EPYC).", "Our DFT code, r²SCAN single point with band energies (12 atoms, 720 k-points, bands at 229 k-points, spin-polarised): 56 s on 16 vCPUs (AMD EPYC).", "Our DFT code, r²SCAN single point with density of states (12 atoms, 135 k-points, 1,080-point k-mesh for the density of states, spin-polarised): 23 s on 16 vCPUs (AMD EPYC).", "Our DFT code, r²SCAN+SOC single point with density of states (12 atoms, 135 k-points, 1,080-point k-mesh for the density of states): 73 s on 16 vCPUs (AMD EPYC).", "Together these used 2.8 vCPU-hours."]}}